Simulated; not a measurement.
{"formula": "FeP3", "space_group": "P-1", "property": "Seebeck coefficient against doping and temperature", "of": {"carriers": "holes"}, "method": {"name": "Boltzmann equation at a constant relaxation time, on r²SCAN's bands with spin–orbit coupling", "program": "The DFT code and BoltzTraP2 26.3.1", "known_error": "In our tests on 18 doped crystals with gaps under 1 eV in r²SCAN, it missed 76 measured coefficients by 24 μV/K in the median, and nine in ten by under 100."}, "notes": ["BoltzTraP2 interpolated the bands from 352 k-points that symmetry leaves distinct, and misses further points near the edges by about 1 meV.", "Each mass is that of one parabolic band with as many holes and the same conductivity or Seebeck coefficient. Those are of the holes alone, and count the undoped crystal's own among them.", "The values without an axis are for grains of all orientations side by side. In so low a symmetry the axes are the conductivity's principal ones, which are found anew at each doping and temperature.", "While one sign of carrier conducts, the coefficient depends on how the relaxation time changes with energy, and not on its length. The second set of values has scattering in proportion to the density of states, which in doped crystals missed measurements by more, nearly always falling short, and sometimes had the wrong sign.", "Doping only moves the Fermi level in the static crystal's bands, which is crude at 10²¹ per cm³. Phonon drag and polarons are left out, and whether the crystal can be so doped or so heated isn't calculated.", "The remaining notes are on the crystal's structure and ground state.", "r²SCAN puts the magnetic metals Cr, Fe and Co too low in energy beside many of their compounds, so one that has been made can seem unstable, most of all where that element is among its competing phases."], "caution": "Some of these results are doubtful; see the notes after them.", "structure": {"cell": {"a": 5.659, "b": 5.735, "c": 7.854, "alpha": 111.43, "beta": 97.2, "gamma": 106.74}, "sites": [["Fe", "2i", 0.2236, 0.0878, 0.4576], ["Fe", "2i", 0.2737, 0.803, 0.8716], ["P", "2i", 0.1482, 0.3711, 0.1554], ["P", "2i", 0.1708, 0.0615, 0.7262], ["P", "2i", 0.1893, 0.5059, 0.5648], ["P", "2i", 0.3027, 0.4795, 0.9427], ["P", "2i", 0.3312, 0.0897, 0.1783], ["P", "2i", 0.3539, 0.7395, 0.4163]], "relaxed_in": "r²SCAN", "starting_structure": "a guess, made by putting other elements into another crystal's structure, and relaxing or resizing it with learned potentials"}, "values": {"net_doping_per_cm3": [1e+18, 1e+19, 1e+20, 1e+21], "seebeck_coefficient_microvolt_per_K": {"300 K": [642, 445, 252, 88], "600 K": [711, 538, 341, 158], "900 K": [-42, 407, 393, 206]}, "seebeck_coefficient_with_scattering_by_density_of_states_microvolt_per_K": {"300 K": [569, 371, 184, 45], "600 K": [645, 472, 277, 98], "900 K": [-80, 342, 331, 146]}, "seebeck_coefficient_by_axis_microvolt_per_K": {"best conducting": {"300 K": [648, 450, 257, 85], "600 K": [709, 528, 330, 140], "900 K": [1, 431, 370, 178]}, "second": {"300 K": [634, 436, 245, 84], "600 K": [708, 540, 344, 167], "900 K": [-162, 391, 409, 226]}, "third": {"300 K": [615, 418, 227, 148], "600 K": [728, 622, 431, 272], "900 K": [1, 329, 483, 295]}}, "conductivity_over_relaxation_time_1e18_per_ohm_m_s": {"300 K": [0.01, 0.1, 0.99, 7.5], "600 K": [0.0073, 0.071, 0.7, 5.9], "900 K": [0.047, 0.069, 0.53, 4.8]}, "conductivity_over_relaxation_time_by_axis_1e18_per_ohm_m_s": {"best conducting": {"300 K": [0.022, 0.22, 2.1, 17], "600 K": [0.015, 0.15, 1.5, 12], "900 K": [0.08, 0.13, 1.0, 9.0]}, "second": {"300 K": [0.0069, 0.069, 0.65, 4.6], "600 K": [0.0047, 0.046, 0.45, 3.8], "900 K": [0.037, 0.047, 0.36, 3.3]}, "third": {"300 K": [0.002, 0.02, 0.18, 1.0], "600 K": [0.0018, 0.017, 0.17, 1.7], "900 K": [0.023, 0.03, 0.2, 2.1]}}, "undoped_seebeck_coefficient_microvolt_per_K": {"600 K": -202, "900 K": -123}, "undoped_seebeck_coefficient_with_scattering_by_density_of_states_microvolt_per_K": {"600 K": -228, "900 K": -151}, "undoped_seebeck_coefficient_by_axis_microvolt_per_K": {"best conducting": {"600 K": -99, "900 K": -94}, "second": {"600 K": -383, "900 K": -221}, "third": {"600 K": -271, "900 K": -61}}, "undoped_conductivity_over_relaxation_time_1e18_per_ohm_m_s": {"600 K": 0.0017, "900 K": 0.048}, "undoped_conductivity_over_relaxation_time_by_axis_1e18_per_ohm_m_s": {"best conducting": {"600 K": 0.003, "900 K": 0.081}, "second": {"600 K": 0.0014, "900 K": 0.039}, "third": {"600 K": 0.00076, "900 K": 0.023}}, "undoped_carriers_of_each_sign_per_cm3": {"600 K": 9.3e+16, "900 K": 3.5e+18}, "fermi_level_below_the_valence_band_top_eV": {"300 K": [-0.13, -0.07, -0.01, 0.09], "600 K": [-0.33, -0.21, -0.09, 0.05], "900 K": [-0.44, -0.36, -0.19, 0.0]}, "conductivity_mass_in_electron_masses": {"300 K": [2.7, 2.7, 2.9, 3.8], "600 K": [3.9, 3.9, 4.0, 4.8], "900 K": [5.2, 5.2, 5.3, 5.9]}, "seebeck_mass_in_electron_masses": {"300 K": [3.2, 3.2, 3.2, 3.1], "600 K": [3.3, 3.3, 3.3, 3.3], "900 K": [3.4, 3.4, 3.4, 3.4]}, "highest_power_factor_over_relaxation_time_1e10_W_per_m_K2_s": {"300 K": 7.8, "600 K": 15, "900 K": 20}, "doping_at_that_power_factor_per_cm3": {"300 K": 3e+20, "600 K": 9e+20, "900 K": 1e+21}, "seebeck_coefficient_at_that_power_factor_microvolt_per_K": {"300 K": 162, "600 K": 169, "900 K": 206}, "gap_of_these_bands_eV": 0.89}, "ground_state": {"method": "r²SCAN", "program": "dft", "energy_above_hull_meV_per_atom": 28, "magnetic_order": "none"}, "notes_on_the_results": {"notes": ["The undoped crystal's own electrons and holes change the coefficient by 10 μV/K or more up to 10¹⁸ per cm³ at 600 K and up to 10¹⁹ at 900 K, and the second set's often at heavier doping and lower temperature too. Those values, of which some even have their sign reversed, hang on the gap, and on giving electrons and holes the same relaxation time. r²SCAN usually makes a gap too narrow.", "The bands have a gap of 0.89 eV, against a gap of 0.90 eV without spin–orbit coupling.", "Within 0.3 eV of their top, the valence bands have maxima at Γ (one valley), at a point near k = (0, 0.28, −0.23) (2 valleys, 0.20 eV lower) and at the zone-boundary point k = (0, 0, 0.5) (one valley, 0.23 eV lower). Here k is in the reciprocal axes of the conventional cell. Valleys with a barrier of under 15 meV between them count as one.", "The undoped values hang on the gap, and the coefficient above all on the assumption that electrons and holes have the same relaxation time. At 600 K they hold only for a perfect crystal, since a real one's defects can outnumber so few carriers. At 300 K the gap is too wide for the sums to give them.", "The highest power factor is sought among the dopings of 10¹⁷ to 10²¹ per cm³ that give the coefficient the carriers' own sign, and leave the Fermi level within 0.5 eV of the gap. At 900 K it is still rising at one of those limits.", "The remaining notes are on the crystal's structure and ground state.", "At its size, the gap in r²SCAN is typically 20 to 40% too narrow, by our tests, and can be under half the real one."]}, "run_times": {"this_property": ["r²SCAN+SOC single point with band energies, 3 runs (16 atoms, 96 k-points): from 26 s (bands at 14 k-points) to 2.1 min (bands at 275 k-points) on 16 vCPUs, summing to 3.0 min.", "BoltzTraP2, band interpolation and Boltzmann transport (16 atoms, 15 bands, 352 irreducible k-points): 11 s on 4 vCPUs (AMD EPYC).", "BoltzTraP2, band interpolation and search for valleys (16 atoms, 15 bands, 352 irreducible k-points): 6 s on 4 vCPUs (AMD EPYC).", "Together these used 49 vCPU-minutes."]}}